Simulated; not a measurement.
{"formula": "LiTl3Cr2Cl9", "space_group": "P-3m1", "property": "orbital make-up of the electronic states", "method": {"name": "r²SCAN+U (U = 1 eV on Cr), with Löwdin's projections of the states", "program": "our DFT code", "known_error": "In our tests on eleven compounds of Cr to Ni, VASP's U, which acts on other orbitals than our DFT code's, gave the d states 1 to 9 points more of the valence edge, in one made the lowest empty state another band's, and moved the d states' centre up by up to 0.4 eV and the anion's p down by up to 0.6 in the five where those were compared, while another choice of orbitals often changes a share by 10 to 60% of itself."}, "notes": ["Our DFT code projects the states on free atoms' orbitals, made orthogonal by Löwdin's method, and our own script averages over energy, so counts and shares are approximate.", "A shell's centre is the mean energy of the middle 80% of its filled states, over all its element's atoms, and its marks are the means around their 10% and 90% points. Its count includes its share of the bonds, so a formally empty shell has one too.", "Energies are from the valence-band top, and states are counted down to −17 eV. A shell may have gaps between its marks, so its centre is a mean and needn't be a level. Weight in a distant band can pull a mark far out, and the centre too.", "The U lowers the filled states of the shell that it acts on and raises the empty ones, so these figures depend on its size.", "The shares of the highest filled and the lowest empty state are means over any states that are degenerate with them. Those within 0.3 eV can differ, since a flatter band nearby can outweigh that state.", "The rest of the states lies in shells that aren't named, such as most elements' outer s, or in no orbital, as between the atoms. Most metals' empty p shells aren't projected on, so their neighbours' counts and shares take in part of that weight.", "These states are calculated without spin–orbit coupling, which would split Tl 6p.", "The remaining notes are on the crystal's structure and ground state.", "In our tests on five chlorides and bromides, the gap in r²SCAN with a U was up to 1.5 eV too narrow.", "r²SCAN+U can choose the wrong magnetic order, or give one to a crystal that really has none."], "caution": "The crystal's structure or ground state is in some doubt; see the notes after the results.", "values": {"filled_shells": {"Tl 6s": {"electrons_per_atom": 2.0, "centre_eV": -4.32, "lower_mark_eV": -5.7, "upper_mark_eV": -2.1}, "Tl 6p": {"electrons_per_atom": 0.7, "centre_eV": null, "lower_mark_eV": null, "upper_mark_eV": -2.3}, "Cr 3d": {"electrons_per_atom": 4.5, "centre_eV": -3.06, "lower_mark_eV": -5.6, "upper_mark_eV": -1.1}, "Cl 3p": {"electrons_per_atom": 5.5, "centre_eV": -3.41, "lower_mark_eV": -5.3, "upper_mark_eV": -2.0}}, "shares_within_0.3_eV_of_the_valence_band_top_percent": {"Cr 3d": 67, "Cl 3p": 24, "the rest": 8}, "shares_within_0.3_eV_of_the_conduction_band_bottom_percent": {"Cr 3d": 68, "Cl 3p": 24, "the rest": 8}, "shares_of_the_highest_filled_state_percent": {"Cr 3d": 67, "Cl 3p": 25, "the rest": 8}, "shares_of_the_lowest_empty_state_percent": {"Cr 3d": 65, "Cl 3p": 24, "the rest": 11}, "other_spins_edge_below_the_valence_band_top_eV": 1.8, "other_spins_edge_above_the_conduction_band_bottom_eV": 2.2, "top_and_bottom_have_opposite_spins": false}, "structure": {"cell": {"a": 6.964, "c": 8.548}, "sites": [["Li", "1a", 0, 0, 0], ["Tl", "1b", 0, 0, 0.5], ["Tl", "2d", "1/3", "2/3", 0.1489], ["Cr", "2d", "1/3", "2/3", 0.6682], ["Cl", "3f", 0.5, 0, 0.5], ["Cl", "6i", 0.1704, 0.8296, 0.8255]], "relaxed_in": "r²SCAN+U (U = 1 eV on Cr)", "starting_structure": "a calculated one from the Alexandria database"}, "ground_state": {"method": "r²SCAN+U", "program": "our DFT code", "energy_above_hull_meV_per_atom": 26, "magnetic_order": "ferromagnetic", "kind_of_order_is_decided_in_this_method": false}, "notes_on_the_results": {"notes": ["Part of Tl 6p lies far down, among the s bands, which pull its lower mark down to −15.9 eV, and can pull its centre too, which comes out at −6.05 eV, so neither is given as a value.", "The remaining notes are on the crystal's structure and ground state.", "The magnetic order is undecided, since the lowest states are too close to rank with confidence.", "In its magnetic order, a distortion strains the crystal by up to 0.8% and shifts atoms by up to 0.06 Å, which is averaged out in the structure that is given.", "The electrons with a U may settle in several states, and this is the lowest that a search found in this cell."]}, "run_times": {"this_property": ["Our DFT code, r²SCAN+U single point with density of states (15 atoms, 100 k-points, 567-point k-mesh for the density of states, spin-polarised): 2.0 min on 16 vCPUs (Intel Xeon)."]}}